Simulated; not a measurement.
{"formula": "Y2ThSi4", "space_group": "Immm", "property": "orbital make-up of the electronic states", "method": {"name": "r²SCAN, with Löwdin's projections of the states", "program": "our DFT code", "known_error": "In our tests on 61 crystals, our DFT code and VASP agreed within 0.05 eV on a centre and 1 point on a share nine times in ten, but another choice of orbitals often changes a share by 10 to 60% of itself, and typically moves a centre by 0.1 eV, or by 0.3 for an early metal's d and 0.7 for a metal's p."}, "notes": ["Our DFT code projects the states on free atoms' orbitals, made orthogonal by Löwdin's method, and our own script averages over energy, so counts and shares are approximate.", "A shell's centre is the mean energy of the middle 80% of its filled states, over all its element's atoms, and its marks are the means around their 10% and 90% points. Its count includes its share of the bonds, so a formally empty shell has one too.", "Energies are from the Fermi level, and states are counted down to −12 eV, or −17 for Y 4d, Th 6d and Si 3p. A shell may have gaps between its marks, so its centre is a mean and needn't be a level. Weight in a distant band can pull a mark far out, and the centre too.", "Densities of states are of both spins, and are converged to about 5%, except beside narrow peaks and in dips. Those at the Fermi level are averaged over about 0.1 eV, so beside a steep edge they take in its tail.", "The rest of the states lies in shells that aren't named, such as most elements' outer s, or in no orbital, as between the atoms. Most metals' empty p shells aren't projected on, so their neighbours' counts and shares take in part of that weight.", "The d shells of Y and Th are wide enough to take in part of the neighbours' states, so their weight in the filled states and at the Fermi level can be too high.", "The f shell of Th is empty in the free atom, so its count is mixed in from other states, and its weight in the filled states and at the Fermi level depends much on the projection.", "These states are calculated without spin–orbit coupling, which would split Th 5f and Th 6d."], "structure": {"cell": {"a": 3.939, "b": 4.294, "c": 17.499}, "sites": [["Y", "4i", 0, 0, 0.1824], ["Th", "2b", 0, 0.5, 0.5], ["Si", "4i", 0, 0, 0.3509], ["Si", "4j", 0.5, 0, 0.4335]], "relaxed_in": "r²SCAN", "starting_structure": "a calculated one from the Alexandria database"}, "values": {"filled_shells": {"Y 4d": {"electrons_per_atom": 2.2, "centre_eV": -2.27, "lower_mark_eV": -7.0, "upper_mark_eV": -0.4}, "Th 6d": {"electrons_per_atom": 2.9, "centre_eV": -3.02, "lower_mark_eV": -8.6, "upper_mark_eV": -0.7}, "Th 5f": {"electrons_per_atom": 0.6, "centre_eV": -1.61, "lower_mark_eV": -5.6, "upper_mark_eV": -0.2}, "Si 3p": {"electrons_per_atom": 2.8, "centre_eV": -3.65, "lower_mark_eV": -7.7, "upper_mark_eV": -1.3}}, "states_at_the_fermi_level_per_eV_per_atom": 0.36, "mean_states_per_eV_per_atom_in_ranges_from_the_fermi_level": {"−1.5 to 0 eV": 0.45, "−0.3 to 0 eV": 0.41, "0 to 0.3 eV": 0.43, "0 to 1.5 eV": 0.64}, "shares_at_the_fermi_level_percent": {"Y 4d": 37, "Si 3p": 24, "Th 6d": 14, "Th 5f": 13, "the rest": 12}, "states_at_the_fermi_level_per_eV_per_atom_of_its_element": {"Y 4d": 0.47, "Th 6d": 0.35, "Th 5f": 0.33, "Si 3p": 0.15}}, "ground_state": {"method": "r²SCAN", "program": "our DFT code", "energy_above_hull_meV_per_atom": 0, "magnetic_order": "none"}, "notes_on_the_results": {"notes": ["Within 1.5 eV of the Fermi level the density of states, per eV and atom and averaged over about 0.1 eV, is highest (1.18) at the upper end of that range. Within 1.5 eV of the Fermi level it is lowest (0.30) at −0.35 eV."]}, "run_times": {"this_property": ["Our DFT code, r²SCAN single point with density of states (7 atoms, 9×9×9 k-mesh, 17×17×17 k-mesh for the density of states): 46 s on 16 vCPUs (Intel Xeon)."]}}